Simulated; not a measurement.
{"formula": "Na4YSc3Se8", "space_group": "R-3m", "property": "refractive index and optical absorption", "method": {"name": "r²SCAN by independent particles, moved to HSE06's gap, without excitons, local fields, phonons or spin–orbit coupling", "program": "dft", "known_error": "In our tests on 54 crystals with direct gaps over 1.2 eV, it missed the refractive index measured below the gap by 3% on average, while Abbe numbers were about a quarter too high, and absorption near the edge was often only half the measured."}, "notes": ["The onsets share the error of HSE06's gap. In our tests on 150 semiconductors to which it gave 1 to 4 eV, HSE06 missed the measured gap by 0.3 eV on average, and was up to about 1 eV too narrow in ionic ones.", "The remaining notes are on the crystal's structure and ground state.", "The gap in r²SCAN is typically 20 to 30% too narrow, by our tests."], "caution": "Some of these results are doubtful; see the notes after them.", "structure": {"cell": {"a": 7.962, "c": 20.681}, "sites": [["Na", "3a", 0, 0, 0], ["Na", "9e", 0.5, 0, 0], ["Y", "3b", 0, 0, 0.5], ["Sc", "9d", 0.5, 0, 0.5], ["Se", "6c", 0, 0, 0.2393], ["Se", "18h", 0.1614, 0.8386, 0.0921]], "relaxed_in": "r²SCAN", "starting_structure": "a calculated one from the Alexandria database"}, "values": {"refractive_index_at_long_wavelengths": 2.45, "electronic_permittivity": 6.0, "refractive_index_at_589_nm": 2.66, "refractive_index_at_589_nm_by_polarisation": {"across c": 2.75, "along c": 2.48}, "birefringence_at_long_wavelengths": 0.18, "birefringence_at_589_nm": 0.275, "abbe_number": null, "onset_of_direct_absorption_at_1_per_μm_eV": 3.01, "onset_above_band_gap_eV": 0.71, "onset_of_direct_absorption_at_10_per_μm_eV": 3.14, "direct_absorption_at_589_nm_per_μm": 0, "efficiency_of_an_ideal_solar_cell_0.5_μm_thick_by_direct_absorption_percent": 5.4}, "ground_state": {"method": "r²SCAN", "program": "dft", "energy_above_hull_meV_per_atom": 8, "magnetic_order": "none"}, "notes_on_the_results": {"notes": ["Every transition is moved up by 0.55 eV, which makes the least direct gap 2.31 eV, as in HSE06. That is also its band gap. The calculated cell is nearly 4 copies of a smaller one, whose bands it folds together, so the least direct gap here may be an indirect gap of that smaller cell.", "The transition across r²SCAN's least direct gap, at Γ in this cell's folded zone, is weak: its Kane energy 2|p|²/m is 0.02 eV, as a mean over polarisations (0.02 across c and 0.00 along c). Several states lie at each end, and the Kane energy is summed over those at one end. The first transition at that point whose mean Kane energy is 1 eV or more lies 0.72 eV higher.", "Direct absorption that is under 1 per μm, but can still matter in a thick piece, begins at the least direct gap of 2.31 eV.", "Some polarisation reaches 1 per μm at 3.00 eV, and at 3.29 eV all of them do, a spread of 0.28 eV. By axis, it is first reached at 3.00 eV across c and 3.29 eV along c.", "Up to 9 eV, the mean ε₂, smoothed by 0.1 eV, has peaks of 10 at 3.6 eV, 8.9 at 5.2 eV, 7.1 at 6.2 eV and 5.5 at 7.8 eV.", "The mean index rises by 0.2197 from 656 to 486 nm, for an Abbe number of 7.6, which doesn't count, since the crystal absorbs at or near those wavelengths.", "Sunlight (AM1.5G) offers 8.8 mA/cm² above the band gap of 2.31 eV, of which a film 500 nm thick on a mirror, with no reflection at its front, absorbs 3.0. With only the radiative loss of a perfect absorber with that gap, a film's efficiency would be 5.4%.", "Spin–orbit coupling, which is left out, narrows the band gap by 0.16 eV, and may move the onsets by as much."]}, "run_times": {"this_property": ["HSE06 single point with band energies (16 atoms, 3×3×3 k-mesh, bands at 3 k-points): 43 s on 16 vCPUs (Intel Xeon).", "r²SCAN single point with independent-particle optics (16 atoms, 4×4×4 k-mesh, 194 bands, k·p interpolation between the k-points): 2.3 min on 4 vCPUs (Intel Xeon).", "r²SCAN single point with independent-particle optics (16 atoms, 4×4×4 k-mesh, 1 k-point for the optics, 48 empty bands): 20 s on 4 vCPUs (Intel Xeon).", "Together these used 22 vCPU-minutes."]}}